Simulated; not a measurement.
{"formula": "CuNpO2(TeO3)2", "space_group": "P-1", "property": "Mössbauer parameters", "of": {"nucleus": "237Np"}, "method": {"name": "r²SCAN+rVV10", "program": "dft", "known_error": "In our tests its isomer shifts missed 6 measured ones by 6 mm/s on average, of a range of 92."}, "notes": ["The parameters are for atoms at rest. They are calculated with harder PAW data than usual. Velocities are for the γ ray of 59.54 keV. They are calculated without the U, on the structure and in the magnetic order that r²SCAN+U+rVV10 gave. The coupling is eQVzz, for the ground level's tabulated quadrupole moment Q of +3886 mb (Stone, IAEA, INDC(NDS)-0833, 2021).", "The isomer shift is against NpAl₂, from the density at the nucleus by a straight line that is fitted to the measured shifts of 6 sites. So few sites, of which only one is in a metal, make the known error itself unsure. The one of Np(VI) was missed by 16 mm/s when it was left out of the fit. We haven't compared this nucleus's calculated couplings with measured ones.", "Spin–orbit coupling is left out, which can move the gradients at and beside Np and Te. In our tests it moved some heavy elements' by next to nothing, and Bi's in Bi₂Se₃ by over half.", "The gradients are those of the magnetic state, whose order, uneven filling of the orbitals or slight distortion can give a site a gradient or an asymmetry that the structure's symmetry forbids.", "The line was fitted to shifts from −57 to +35 mm/s, so one outside that range may be further off.", "The remaining notes are on the crystal's structure and ground state.", "A partly filled 5f shell has several states in r²SCAN, and a calculation can end in one that is up to 0.1 eV per atom above the lowest, with another gap and another ranking of the magnetic orders.", "The ground state's moments on neptunium are the spins alone, without the orbital moments that spin–orbit coupling brings. The real moments on neptunium, and their order, may be quite different, or they may vanish.", "r²SCAN puts the filled 5f levels of neptunium too high and the empty ones too low, so the real gap may be much wider than r²SCAN's, as it was by 1.5 to 2 eV in our tests of three dioxides.", "With spin–orbit coupling a gap in r²SCAN+U+rVV10 is usually too narrow, so it needn't be nearer the real one than the gap without.", "r²SCAN+U+rVV10 can choose the wrong magnetic order, or give one to a crystal that really has none."], "caution": "The crystal's structure or ground state is in some doubt; see the notes after the results.", "values": {"sites": {"Np": {"isomer_shift_mm_per_s": -58, "quadrupole_coupling_mm_per_s": null}}}, "structure": {"cell": {"a": 4.918, "b": 5.262, "c": 7.065, "alpha": 79.18, "beta": 82.58, "gamma": 83.36}, "sites": [["Cu", "1a", 0, 0, 0], ["Np", "1b", 0, 0, 0.5], ["Te", "2i", 0.4841, 0.5329, 0.2406], ["O", "2i", 0.1357, 0.064, 0.7229], ["O", "2i", 0.2075, 0.3032, 0.302], ["O", "2i", 0.315, 0.7494, 0.0368], ["O", "2i", 0.3448, 0.7249, 0.4447]], "relaxed_in": "r²SCAN+U+rVV10 (U = 3 eV on Cu)", "starting_structure": "a calculated one from the Alexandria database"}, "ground_state": {"method": "r²SCAN+U+rVV10", "program": "dft", "energy_above_hull_meV_per_atom": 50, "magnetic_order": "antiferromagnetic"}, "notes_on_the_results": {"notes": ["At Np the calculation gives a quadrupole coupling eQVzz of +127.26 mm/s, from Vzz = +65.0 towards a neighbouring O and η = 0.28, with Vzz in 10²¹ V/m².", "No quadrupole coupling is given as a value, since the f shell may be partly filled, and this calculation can't be relied on for which of its orbitals are filled.", "No hyperfine field is given, since at Np it usually comes mostly from the 5f electrons' orbital moment, which needs spin–orbit coupling.", "The remaining notes are on the crystal's structure and ground state.", "The electrons with a U may settle in several states, and this is the lowest that a search found in this cell."]}, "run_times": {"this_property": ["r²SCAN+rVV10 single point, 2 runs (24 atoms, spin-polarised): 63 s (30 k-points) and 3.0 min (120 k-points) on 16 vCPUs (Intel Xeon).", "r²SCAN+rVV10 single point with electric field gradients (24 atoms, 120 k-points, spin-polarised, 800 eV cutoff): 2.0 min on 16 vCPUs (AMD EPYC).", "Together these used 97 vCPU-minutes."]}}